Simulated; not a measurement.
{"material": "amorphous Ti₀.₉Hf₀.₁O₂ on GaN", "family": "amorphous insulators on GaN and silicon carbide", "design": {"channel": "GaN", "host": "Ti", "guest": "Hf", "share": 0.1, "nitrogen": 0}, "what": "one periodic stack of amorphous Ti₀.₉Hf₀.₁O₂ and GaN(0001), with two interfaces", "formula": "Ga120Hf4Ti33H18N120O83", "method": "Quenched from the melt with the learned potential PET-MAD, and partly relaxed in r²SCAN with the channel's inner planes held. The barriers use this stack's line-up, HSE06 edges for the channel, and dielectric-dependent PBE0 edges for the vibrating glass. The channel is two mirrored halves, whose backs are capped with hydrogen and face each other across a gap.", "check_against_measurements": {"summary": "Barriers for holes were compared with 18 photoemission values from three groups, mostly of simple oxides on GaN. A change of insulator within one group's values was 0.63 eV off, against 1.03 eV for predicting no change, but among the metal oxides alone it was hardly better than predicting no change. Barriers for electrons failed the same check (1.6 eV off, no better than no change), and oxynitrides, the interface's own dipole and the other properties are unchecked.", "properties": {"barrier for holes": {"bar": "missed, with an error in a change of 0.63 eV, where 0.5 was allowed and predicting no change gives 1.03", "least_change_taken_as_resolved": "0.65 eV"}}, "failed": {"barrier for electrons": "an error in a change of 1.63 eV, against a bar of 0.50 and 1.60 for predicting no change"}}, "known_limit": "Against 12 measured cases on GaN and SiC, ten of this method's conduction edges were within about 0.8 eV, as often high as low. MgO's was about 3 eV too low, and that of an oxide of Al and Ti 1.5 eV too high. So a change in the barrier for electrons between insulators was no better than predicting none.", "caveats": ["By our own rule, a cell is partly crystallised if its cations' strongest Bragg peak is over half a perfect crystal's. Glassy ones have 0.15 to 0.4 of it, and some lie between.", "The hybrid's gaps of these glasses can miss those of real films by about 2 eV either way. Silica's is 9.9 eV against a measured 8.9 (Afanas'ev and Stesmans, 2000), and MgO's barriers on GaN are 2.3 eV for holes and 0.1 for electrons, against a measured 1.2 and 2.8 (Supardan and colleagues, 2019)."], "against_photoemission": "This very pair wasn't compared. In the check's TiO₂ on GaN, the insulator's conduction edge over the channel's valence edge is 0.53 eV above one group's measured value, and the barrier for holes is 0.34 eV above one group's measured value. This design may miss by another amount.", "quench_ps": 13.8, "partly_crystallised": false, "strongest_bragg_peak_of_the_cations": 0.388, "barriers_ev": {"electrons": 0.521, "holes": 0.996}, "r2scan_gap_at_one_k_point_ev": 2.264, "largest_force_left_ev_angstrom": 0.054, "structure_from_learned_potential": {"lattice_angstrom": [[9.567, 5.524, 0.0], [-9.567, 5.524, 0.0], [0.0, 0.0, 45.239]], "sites_fractional": [["Ga", 0.9947, 0.4912, 0.6201], ["Ga", 0.1631, 0.8326, 0.6183], ["Ga", 0.9948, 0.9976, 0.6212], ["Ga", 0.1707, 0.3338, 0.6212], ["Ga", 0.333, 0.6715, 0.6225], ["Ga", 0.3333, 0.1685, 0.6209], ["Ga", 0.5047, 0.5022, 0.6199], ["Ga", 0.6588, 0.8255, 0.6184], ["Ga", 0.495, 0.0009, 0.6196], ["Ga", 0.6641, 0.3311, 0.6198], ["Ga", 0.8326, 0.6636, 0.6187], ["Ga", 0.8295, 0.1612, 0.6194], ["N", 0.1619, 0.6611, 0.607], ["N", 0.3298, 0.0016, 0.6054], ["N", 0.1642, 0.1635, 0.6071], ["N", 0.3364, 0.5056, 0.6074], ["N", 0.4953, 0.8357, 0.6058], ["N", 0.499, 0.3319, 0.6053], ["N", 0.6679, 0.6645, 0.6044], ["N", 0.8273, 0.9937, 0.6059], ["N", 0.6641, 0.165, 0.606], ["N", 0.8318, 0.495, 0.6053], ["N", 0.9966, 0.8335, 0.606], ["N", 0.0013, 0.3268, 0.6062], ["Ga", 0.1663, 0.6654, 0.5633], ["Ga", 0.3333, 0.001, 0.5626], ["Ga", 0.1665, 0.1662, 0.5635], ["Ga", 0.334, 0.5013, 0.5637], ["Ga", 0.4988, 0.8335, 0.5628], ["Ga", 0.4999, 0.333, 0.5627], ["Ga", 0.6667, 0.6659, 0.5621], ["Ga", 0.8327, 0.999, 0.5628], ["Ga", 0.6663, 0.1665, 0.5628], ["Ga", 0.8331, 0.499, 0.5625], ["Ga", 0.9993, 0.8337, 0.5628], ["Ga", 0.0007, 0.3324, 0.563], ["N", 0.0, 0.5, 0.5486], ["N", 0.1667, 0.8333, 0.5486], ["N", 0.0, 0.0, 0.5486], ["N", 0.1667, 0.3333, 0.5486], ["N", 0.3333, 0.6667, 0.5486], ["N", 0.3333, 0.1667, 0.5486], ["N", 0.5, 0.5, 0.5486], ["N", 0.6667, 0.8333, 0.5486], ["N", 0.5, 0.0, 0.5486], ["N", 0.6667, 0.3333, 0.5486], ["N", 0.8333, 0.6667, 0.5486], ["N", 0.8333, 0.1667, 0.5486], ["Ga", 0.0, 0.5, 0.5054], ["Ga", 0.1667, 0.8333, 0.5054], ["Ga", 0.0, 0.0, 0.5054], ["Ga", 0.1667, 0.3333, 0.5054], ["Ga", 0.3333, 0.6667, 0.5054], ["Ga", 0.3333, 0.1667, 0.5054], ["Ga", 0.5, 0.5, 0.5054], ["Ga", 0.6667, 0.8333, 0.5054], ["Ga", 0.5, 0.0, 0.5054], ["Ga", 0.6667, 0.3333, 0.5054], ["Ga", 0.8333, 0.6667, 0.5054], ["Ga", 0.8333, 0.1667, 0.5054], ["N", 0.1667, 0.6667, 0.4912], ["N", 0.3333, 1.0, 0.4912], ["N", 0.1667, 0.1667, 0.4912], ["N", 0.3333, 0.5, 0.4912], ["N", 0.5, 0.8333, 0.4912], ["N", 0.5, 0.3333, 0.4912], ["N", 0.6667, 0.6667, 0.4912], ["N", 0.8333, 1.0, 0.4912], ["N", 0.6667, 0.1667, 0.4912], ["N", 0.8333, 0.5, 0.4912], ["N", 0.0, 0.8333, 0.4912], ["N", 1.0, 0.3333, 0.4912], ["Ga", 0.1667, 0.6667, 0.448], ["Ga", 0.3333, 1.0, 0.448], ["Ga", 0.1667, 0.1667, 0.448], ["Ga", 0.3333, 0.5, 0.448], ["Ga", 0.5, 0.8333, 0.448], ["Ga", 0.5, 0.3333, 0.448], ["Ga", 0.6667, 0.6667, 0.448], ["Ga", 0.8333, 1.0, 0.448], ["Ga", 0.6667, 0.1667, 0.448], ["Ga", 0.8333, 0.5, 0.448], ["Ga", 0.0, 0.8333, 0.448], ["Ga", 1.0, 0.3333, 0.448], ["N", 0.0, 0.5, 0.4338], ["N", 0.1667, 0.8333, 0.4338], ["N", 0.0, 0.0, 0.4338], ["N", 0.1667, 0.3333, 0.4338], ["N", 0.3333, 0.6667, 0.4338], ["N", 0.3333, 0.1667, 0.4338], ["N", 0.5, 0.5, 0.4338], ["N", 0.6667, 0.8333, 0.4338], ["N", 0.5, 0.0, 0.4338], ["N", 0.6667, 0.3333, 0.4338], ["N", 0.8333, 0.6667, 0.4338], ["N", 0.8333, 0.1667, 0.4338], ["Ga", 0.0, 0.5, 0.3906], ["Ga", 0.1667, 0.8333, 0.3906], ["Ga", 0.0, 0.0, 0.3906], ["Ga", 0.1667, 0.3333, 0.3906], ["Ga", 0.3333, 0.6667, 0.3906], ["Ga", 0.3333, 0.1667, 0.3906], ["Ga", 0.5, 0.5, 0.3906], ["Ga", 0.6667, 0.8333, 0.3906], ["Ga", 0.5, 0.0, 0.3906], ["Ga", 0.6667, 0.3333, 0.3906], ["Ga", 0.8333, 0.6667, 0.3906], ["Ga", 0.8333, 0.1667, 0.3906], ["N", 0.1667, 0.6667, 0.3764], ["N", 0.3333, 1.0, 0.3764], ["N", 0.1667, 0.1667, 0.3764], ["N", 0.3333, 0.5, 0.3764], ["N", 0.5, 0.8333, 0.3764], ["N", 0.5, 0.3333, 0.3764], ["N", 0.6667, 0.6667, 0.3764], ["N", 0.8333, 1.0, 0.3764], ["N", 0.6667, 0.1667, 0.3764], ["N", 0.8333, 0.5, 0.3764], ["N", 0.0, 0.8333, 0.3764], ["N", 1.0, 0.3333, 0.3764], ["H", 0.3333, 1.0, 0.3539], ["H", 0.1667, 0.1667, 0.3539], ["H", 0.3333, 0.5, 0.3539], ["H", 0.5, 0.8333, 0.3539], ["H", 0.6667, 0.6667, 0.3539], ["H", 0.6667, 0.1667, 0.3539], ["H", 0.8333, 0.5, 0.3539], ["H", 0.0, 0.8333, 0.3539], ["H", 1.0, 0.3333, 0.3539], ["Ga", 0.9954, 0.4982, 0.0005], ["Ga", 0.1622, 0.8337, 0.002], ["Ga", 0.993, 0.9998, 0.0004], ["Ga", 0.1615, 0.3344, 0.0032], ["Ga", 0.3295, 0.6646, 0.002], ["Ga", 0.3275, 0.166, 0.0018], ["Ga", 0.4946, 0.4979, 0.0017], ["Ga", 0.657, 0.8345, 0.9978], ["Ga", 0.4919, 0.9958, 0.9997], ["Ga", 0.6615, 0.3299, 0.9959], ["Ga", 0.8258, 0.6666, 0.9984], ["Ga", 0.8333, 0.1668, 0.0008], ["N", 0.1622, 0.6665, 0.0142], ["N", 0.3291, 0.0002, 0.0151], ["N", 0.1602, 0.1649, 0.0146], ["N", 0.3311, 0.4997, 0.0162], ["N", 0.4946, 0.8333, 0.0151], ["N", 0.4983, 0.3318, 0.0141], ["N", 0.6615, 0.6689, 0.0128], ["N", 0.8251, 0.9952, 0.014], ["N", 0.6617, 0.1646, 0.0122], ["N", 0.8255, 0.4992, 0.0122], ["N", 0.9924, 0.8305, 0.0142], ["N", 0.9956, 0.3345, 0.0166], ["Ga", 0.166, 0.6663, 0.0575], ["Ga", 0.3334, 1.0, 0.0578], ["Ga", 0.1657, 0.1661, 0.0577], ["Ga", 0.3335, 0.5002, 0.0584], ["Ga", 0.5002, 0.8338, 0.0575], ["Ga", 0.5009, 0.3332, 0.0571], ["Ga", 0.6666, 0.6679, 0.0566], ["Ga", 0.8319, 0.999, 0.057], ["Ga", 0.666, 0.1669, 0.0563], ["Ga", 0.8316, 0.4996, 0.0562], ["Ga", 0.9985, 0.8326, 0.0572], ["Ga", 0.9993, 0.3336, 0.0584], ["N", 0.0, 0.5, 0.0716], ["N", 0.1667, 0.8333, 0.0716], ["N", 0.0, 0.0, 0.0716], ["N", 0.1667, 0.3333, 0.0716], ["N", 0.3333, 0.6667, 0.0716], ["N", 0.3333, 0.1667, 0.0716], ["N", 0.5, 0.5, 0.0716], ["N", 0.6667, 0.8333, 0.0716], ["N", 0.5, 0.0, 0.0716], ["N", 0.6667, 0.3333, 0.0716], ["N", 0.8333, 0.6667, 0.0716], ["N", 0.8333, 0.1667, 0.0716], ["Ga", 0.0, 0.5, 0.1148], ["Ga", 0.1667, 0.8333, 0.1148], ["Ga", 0.0, 0.0, 0.1148], ["Ga", 0.1667, 0.3333, 0.1148], ["Ga", 0.3333, 0.6667, 0.1148], ["Ga", 0.3333, 0.1667, 0.1148], ["Ga", 0.5, 0.5, 0.1148], ["Ga", 0.6667, 0.8333, 0.1148], ["Ga", 0.5, 0.0, 0.1148], ["Ga", 0.6667, 0.3333, 0.1148], ["Ga", 0.8333, 0.6667, 0.1148], ["Ga", 0.8333, 0.1667, 0.1148], ["N", 0.1667, 0.6667, 0.129], ["N", 0.3333, 1.0, 0.129], ["N", 0.1667, 0.1667, 0.129], ["N", 0.3333, 0.5, 0.129], ["N", 0.5, 0.8333, 0.129], ["N", 0.5, 0.3333, 0.129], ["N", 0.6667, 0.6667, 0.129], ["N", 0.8333, 1.0, 0.129], ["N", 0.6667, 0.1667, 0.129], ["N", 0.8333, 0.5, 0.129], ["N", 0.0, 0.8333, 0.129], ["N", 1.0, 0.3333, 0.129], ["Ga", 0.1667, 0.6667, 0.1722], ["Ga", 0.3333, 1.0, 0.1722], ["Ga", 0.1667, 0.1667, 0.1722], ["Ga", 0.3333, 0.5, 0.1722], ["Ga", 0.5, 0.8333, 0.1722], ["Ga", 0.5, 0.3333, 0.1722], ["Ga", 0.6667, 0.6667, 0.1722], ["Ga", 0.8333, 1.0, 0.1722], ["Ga", 0.6667, 0.1667, 0.1722], ["Ga", 0.8333, 0.5, 0.1722], ["Ga", 0.0, 0.8333, 0.1722], ["Ga", 1.0, 0.3333, 0.1722], ["N", 0.0, 0.5, 0.1864], ["N", 0.1667, 0.8333, 0.1864], ["N", 0.0, 0.0, 0.1864], ["N", 0.1667, 0.3333, 0.1864], ["N", 0.3333, 0.6667, 0.1864], ["N", 0.3333, 0.1667, 0.1864], ["N", 0.5, 0.5, 0.1864], ["N", 0.6667, 0.8333, 0.1864], ["N", 0.5, 0.0, 0.1864], ["N", 0.6667, 0.3333, 0.1864], ["N", 0.8333, 0.6667, 0.1864], ["N", 0.8333, 0.1667, 0.1864], ["Ga", 0.0, 0.5, 0.2296], ["Ga", 0.1667, 0.8333, 0.2296], ["Ga", 0.0, 0.0, 0.2296], ["Ga", 0.1667, 0.3333, 0.2296], ["Ga", 0.3333, 0.6667, 0.2296], ["Ga", 0.3333, 0.1667, 0.2296], ["Ga", 0.5, 0.5, 0.2296], ["Ga", 0.6667, 0.8333, 0.2296], ["Ga", 0.5, 0.0, 0.2296], ["Ga", 0.6667, 0.3333, 0.2296], ["Ga", 0.8333, 0.6667, 0.2296], ["Ga", 0.8333, 0.1667, 0.2296], ["N", 0.1667, 0.6667, 0.2438], ["N", 0.3333, 1.0, 0.2438], ["N", 0.1667, 0.1667, 0.2438], ["N", 0.3333, 0.5, 0.2438], ["N", 0.5, 0.8333, 0.2438], ["N", 0.5, 0.3333, 0.2438], ["N", 0.6667, 0.6667, 0.2438], ["N", 0.8333, 1.0, 0.2438], ["N", 0.6667, 0.1667, 0.2438], ["N", 0.8333, 0.5, 0.2438], ["N", 0.0, 0.8333, 0.2438], ["N", 1.0, 0.3333, 0.2438], ["H", 0.3333, 1.0, 0.2663], ["H", 0.1667, 0.1667, 0.2663], ["H", 0.3333, 0.5, 0.2663], ["H", 0.5, 0.8333, 0.2663], ["H", 0.6667, 0.6667, 0.2663], ["H", 0.6667, 0.1667, 0.2663], ["H", 0.8333, 0.5, 0.2663], ["H", 0.0, 0.8333, 0.2663], ["H", 1.0, 0.3333, 0.2663], ["O", 0.7997, 0.1346, 0.6601], ["O", 0.1847, 0.063, 0.7593], ["O", 0.7302, 0.6286, 0.7141], ["Ti", 0.2716, 0.8237, 0.6855], ["O", 0.8557, 0.295, 0.9133], ["O", 0.3799, 0.6364, 0.9097], ["Ti", 0.3543, 0.3677, 0.6851], ["Ti", 0.4574, 0.319, 0.9372], ["O", 0.3376, 0.714, 0.6635], ["Ti", 0.4686, 0.1424, 0.6844], ["O", 0.5338, 0.0629, 0.7603], ["O", 0.9883, 0.983, 0.9597], ["Ti", 0.3156, 0.998, 0.9353], ["Ti", 0.4959, 0.7286, 0.6879], ["O", 0.3299, 0.1622, 0.9606], ["O", 0.7035, 0.8927, 0.7023], ["O", 0.3448, 0.0053, 0.8052], ["Ti", 0.4674, 0.8133, 0.9357], ["O", 0.4615, 0.7994, 0.7873], ["Ti", 0.7596, 0.638, 0.8097], ["O", 0.2191, 0.3427, 0.6606], ["O", 0.4033, 0.4368, 0.7559], ["O", 0.4426, 0.8451, 0.7118], ["Hf", 0.0606, 0.8558, 0.8689], ["O", 0.0909, 0.0075, 0.8382], ["Ti", 0.8897, 0.9584, 0.8242], ["O", 0.5461, 0.604, 0.802], ["O", 0.3422, 0.6536, 0.9616], ["O", 0.9649, 0.0022, 0.6618], ["O", 0.4277, 0.2498, 0.8469], ["O", 0.1892, 0.7026, 0.806], ["Ti", 0.9911, 0.338, 0.9414], ["O", 0.959, 0.0335, 0.7238], ["Ti", 0.6594, 0.2405, 0.7715], ["O", 0.1509, 0.413, 0.9127], ["O", 0.8699, 0.5595, 0.8142], ["O", 0.2542, 0.5842, 0.7574], ["O", 0.9853, 0.8264, 0.7283], ["O", 0.8271, 0.4603, 0.7056], ["O", 0.9909, 0.5868, 0.7573], ["O", 0.5272, 0.4731, 0.6595], ["O", 0.6543, 0.2339, 0.8118], ["O", 0.2986, 0.2453, 0.8012], ["O", 0.6352, 0.3188, 0.9552], ["O", 0.9702, 0.154, 0.8253], ["Ti", 0.733, 0.642, 0.9177], ["Ti", 0.9558, 0.5151, 0.8428], ["Ti", 0.9565, 0.6416, 0.723], ["O", 0.3033, 0.0071, 0.7064], ["O", 0.6266, 0.4795, 0.8335], ["O", 0.3316, 0.8727, 0.9108], ["Ti", 0.5726, 0.7838, 0.8699], ["O", 0.3639, 0.1988, 0.6622], ["Hf", 0.4181, 0.4356, 0.8285], ["O", 0.4406, 0.9533, 0.9597], ["O", 0.8847, 0.1843, 0.9627], ["O", 0.7917, 0.4052, 0.8657], ["O", 0.0826, 0.2599, 0.7662], ["O", 0.2794, 0.9682, 0.8614], ["O", 0.6502, 0.7185, 0.8992], ["O", 0.5759, 0.6985, 0.7456], ["Ti", 0.1418, 0.0216, 0.7226], ["Ti", 0.3173, 0.4887, 0.939], ["O", 0.1245, 0.6958, 0.7073], ["O", 0.6303, 0.1473, 0.7071], ["Ti", 0.2821, 0.0987, 0.8264], ["O", 0.36, 0.369, 0.9142], ["O", 0.9144, 0.2285, 0.7077], ["O", 0.4082, 0.5471, 0.6988], ["O", 0.7455, 0.0052, 0.7518], ["Hf", 0.6844, 0.2914, 0.9081], ["O", 0.2382, 0.2264, 0.7171], ["Ti", 0.2448, 0.2605, 0.7604], ["O", 0.5258, 0.3698, 0.7096], ["Ti", 0.9116, 0.1766, 0.7465], ["O", 0.952, 0.4251, 0.6587], ["O", 0.9904, 0.4789, 0.9605], ["O", 0.2338, 0.3392, 0.8558], ["O", 0.592, 0.752, 0.6552], ["O", 0.9084, 0.7568, 0.9029], ["O", 0.8247, 0.693, 0.9563], ["Ti", 0.1017, 0.3405, 0.8254], ["O", 0.5892, 0.1582, 0.8718], ["O", 0.1719, 0.3642, 0.9634], ["O", 0.7616, 0.6484, 0.7684], ["O", 0.6601, 0.3129, 0.6623], ["O", 0.6126, 0.84, 0.958], ["Ti", 0.2532, 0.4875, 0.8786], ["O", 0.8734, 0.7782, 0.838], ["Ti", 0.5889, 0.4974, 0.7424], ["Ti", 0.8656, 0.044, 0.6862], ["O", 0.1459, 0.9598, 0.9114], ["O", 0.5617, 0.9068, 0.898], ["O", 0.1673, 0.8394, 0.6584], ["O", 0.4398, 0.8534, 0.8482], ["O", 0.4745, 0.4765, 0.9608], ["Ti", 0.6878, 0.5003, 0.6817], ["O", 0.8327, 0.2758, 0.7607], ["O", 0.2675, 0.4654, 0.8057], ["O", 0.4371, 0.594, 0.8574], ["O", 0.8531, 0.8997, 0.7872], ["O", 0.0511, 0.6785, 0.8619], ["Ti", 0.4341, 0.6275, 0.7729], ["O", 0.0, 0.4198, 0.8089], ["O", 0.4602, 0.0108, 0.6604], ["O", 0.4583, 0.1557, 0.9159], ["O", 0.8174, 0.6267, 0.6583], ["O", 0.1041, 0.469, 0.8573], ["O", 0.7182, 0.8888, 0.8465], ["Hf", 0.7953, 0.8299, 0.7428], ["Ti", 0.0082, 0.8578, 0.9405], ["Ti", 0.8237, 0.3116, 0.6834], ["O", 0.6139, 0.373, 0.7644], ["Ti", 0.6222, 0.3082, 0.8428], ["O", 0.1544, 0.8561, 0.9611], ["Ti", 0.5904, 0.9946, 0.73], ["Ti", 0.4381, 0.9723, 0.8773], ["O", 0.6432, 0.4532, 0.9095], ["Ti", 0.3632, 0.8484, 0.8102], ["Ti", 0.1107, 0.5574, 0.7793]]}, "structure_after_r2scan": {"lattice_angstrom": [[9.567, 5.524, 0.0], [-9.567, 5.524, 0.0], [0.0, 0.0, 45.239]], "sites_fractional": [["Ga", 0.9984, 0.4934, 0.6201], ["Ga", 0.1669, 0.8351, 0.6183], ["Ga", 0.9982, 1.0, 0.6211], ["Ga", 0.1754, 0.3362, 0.6217], ["Ga", 0.3364, 0.674, 0.6225], ["Ga", 0.3376, 0.1707, 0.6212], ["Ga", 0.5083, 0.5036, 0.6201], ["Ga", 0.6628, 0.828, 0.6184], ["Ga", 0.4988, 0.0028, 0.6192], ["Ga", 0.6681, 0.3335, 0.6201], ["Ga", 0.8357, 0.6656, 0.6187], ["Ga", 0.8335, 0.1635, 0.6195], ["N", 0.1654, 0.6636, 0.6071], ["N", 0.3337, 0.0039, 0.6053], ["N", 0.1684, 0.166, 0.6073], ["N", 0.3402, 0.508, 0.6076], ["N", 0.4987, 0.8372, 0.6057], ["N", 0.5028, 0.3339, 0.6055], ["N", 0.6707, 0.6663, 0.6045], ["N", 0.8308, 0.9961, 0.6058], ["N", 0.6681, 0.1674, 0.606], ["N", 0.8351, 0.4969, 0.6054], ["N", 0.0, 0.8355, 0.606], ["N", 0.0054, 0.329, 0.6064], ["Ga", 0.1667, 0.6657, 0.5634], ["Ga", 0.3337, 0.0015, 0.5626], ["Ga", 0.1672, 0.1666, 0.5636], ["Ga", 0.3345, 0.5016, 0.5638], ["Ga", 0.4992, 0.8337, 0.5628], ["Ga", 0.5004, 0.3332, 0.5628], ["Ga", 0.6669, 0.6661, 0.5622], ["Ga", 0.8331, 0.9994, 0.5628], ["Ga", 0.6668, 0.167, 0.5629], ["Ga", 0.8333, 0.4992, 0.5626], ["Ga", 0.9997, 0.834, 0.5628], ["Ga", 0.0013, 0.3326, 0.5632], ["N", 0.0, 0.5, 0.5486], ["N", 0.1667, 0.8333, 0.5486], ["N", 0.0, 0.0, 0.5486], ["N", 0.1667, 0.3333, 0.5486], ["N", 0.3333, 0.6667, 0.5486], ["N", 0.3333, 0.1667, 0.5486], ["N", 0.5, 0.5, 0.5486], ["N", 0.6667, 0.8333, 0.5486], ["N", 0.5, 0.0, 0.5486], ["N", 0.6667, 0.3333, 0.5486], ["N", 0.8333, 0.6667, 0.5486], ["N", 0.8333, 0.1667, 0.5486], ["Ga", 0.0, 0.5, 0.5054], ["Ga", 0.1667, 0.8333, 0.5054], ["Ga", 0.0, 0.0, 0.5054], ["Ga", 0.1667, 0.3333, 0.5054], ["Ga", 0.3333, 0.6667, 0.5054], ["Ga", 0.3333, 0.1667, 0.5054], ["Ga", 0.5, 0.5, 0.5054], ["Ga", 0.6667, 0.8333, 0.5054], ["Ga", 0.5, 0.0, 0.5054], ["Ga", 0.6667, 0.3333, 0.5054], ["Ga", 0.8333, 0.6667, 0.5054], ["Ga", 0.8333, 0.1667, 0.5054], ["N", 0.1667, 0.6667, 0.4912], ["N", 0.3333, 1.0, 0.4912], ["N", 0.1667, 0.1667, 0.4912], ["N", 0.3333, 0.5, 0.4912], ["N", 0.5, 0.8333, 0.4912], ["N", 0.5, 0.3333, 0.4912], ["N", 0.6667, 0.6667, 0.4912], ["N", 0.8333, 1.0, 0.4912], ["N", 0.6667, 0.1667, 0.4912], ["N", 0.8333, 0.5, 0.4912], ["N", 0.0, 0.8333, 0.4912], ["N", 1.0, 0.3333, 0.4912], ["Ga", 0.1667, 0.6667, 0.448], ["Ga", 0.3333, 1.0, 0.448], ["Ga", 0.1667, 0.1667, 0.448], ["Ga", 0.3333, 0.5, 0.448], ["Ga", 0.5, 0.8333, 0.448], ["Ga", 0.5, 0.3333, 0.448], ["Ga", 0.6667, 0.6667, 0.448], ["Ga", 0.8333, 1.0, 0.448], ["Ga", 0.6667, 0.1667, 0.448], ["Ga", 0.8333, 0.5, 0.448], ["Ga", 0.0, 0.8333, 0.448], ["Ga", 1.0, 0.3333, 0.448], ["N", 0.0, 0.5, 0.4338], ["N", 0.1667, 0.8333, 0.4338], ["N", 0.0, 0.0, 0.4338], ["N", 0.1667, 0.3333, 0.4338], ["N", 0.3333, 0.6667, 0.4338], ["N", 0.3333, 0.1667, 0.4338], ["N", 0.5, 0.5, 0.4338], ["N", 0.6667, 0.8333, 0.4338], ["N", 0.5, 0.0, 0.4338], ["N", 0.6667, 0.3333, 0.4338], ["N", 0.8333, 0.6667, 0.4338], ["N", 0.8333, 0.1667, 0.4338], ["Ga", 0.0, 0.5, 0.3906], ["Ga", 0.1667, 0.8333, 0.3906], ["Ga", 0.0, 0.0, 0.3906], ["Ga", 0.1667, 0.3333, 0.3906], ["Ga", 0.3333, 0.6667, 0.3906], ["Ga", 0.3333, 0.1667, 0.3906], ["Ga", 0.5, 0.5, 0.3906], ["Ga", 0.6667, 0.8333, 0.3906], ["Ga", 0.5, 0.0, 0.3906], ["Ga", 0.6667, 0.3333, 0.3906], ["Ga", 0.8333, 0.6667, 0.3906], ["Ga", 0.8333, 0.1667, 0.3906], ["N", 0.1667, 0.6667, 0.3764], ["N", 0.3333, 1.0, 0.3764], ["N", 0.1667, 0.1667, 0.3764], ["N", 0.3333, 0.5, 0.3764], ["N", 0.5, 0.8333, 0.3764], ["N", 0.5, 0.3333, 0.3764], ["N", 0.6667, 0.6667, 0.3764], ["N", 0.8333, 1.0, 0.3764], ["N", 0.6667, 0.1667, 0.3764], ["N", 0.8333, 0.5, 0.3764], ["N", 0.0, 0.8333, 0.3764], ["N", 1.0, 0.3333, 0.3764], ["H", 0.3333, 1.0, 0.3539], ["H", 0.1667, 0.1667, 0.3539], ["H", 0.3333, 0.5, 0.3539], ["H", 0.5, 0.8333, 0.3539], ["H", 0.6667, 0.6667, 0.3539], ["H", 0.6667, 0.1667, 0.3539], ["H", 0.8333, 0.5, 0.3539], ["H", 0.0, 0.8333, 0.3539], ["H", 1.0, 0.3333, 0.3539], ["Ga", 0.9989, 0.4987, 0.0001], ["Ga", 0.1664, 0.8348, 0.0019], ["Ga", 0.997, 0.0009, 0.9998], ["Ga", 0.1653, 0.335, 0.0032], ["Ga", 0.3331, 0.6657, 0.002], ["Ga", 0.3316, 0.1672, 0.001], ["Ga", 0.4986, 0.4981, 0.0017], ["Ga", 0.661, 0.8349, 0.9981], ["Ga", 0.4965, 0.9969, 1.0], ["Ga", 0.6654, 0.331, 0.996], ["Ga", 0.8312, 0.6684, 0.998], ["Ga", 0.8377, 0.1677, 0.0006], ["N", 0.1655, 0.6672, 0.0141], ["N", 0.3329, 0.0016, 0.0149], ["N", 0.1643, 0.1656, 0.0143], ["N", 0.3351, 0.5007, 0.016], ["N", 0.4981, 0.8338, 0.0151], ["N", 0.5019, 0.3322, 0.014], ["N", 0.6658, 0.6691, 0.0126], ["N", 0.8293, 0.996, 0.0139], ["N", 0.6662, 0.1659, 0.0122], ["N", 0.8296, 0.5003, 0.0121], ["N", 0.9968, 0.8321, 0.014], ["N", 0.9997, 0.3357, 0.0164], ["Ga", 0.1663, 0.6663, 0.0574], ["Ga", 0.3338, 0.0004, 0.0577], ["Ga", 0.1662, 0.1661, 0.0576], ["Ga", 0.3339, 0.5003, 0.0583], ["Ga", 0.5004, 0.8338, 0.0576], ["Ga", 0.5011, 0.3331, 0.0571], ["Ga", 0.6672, 0.6679, 0.0566], ["Ga", 0.8325, 0.9991, 0.057], ["Ga", 0.6667, 0.1672, 0.0563], ["Ga", 0.8321, 0.4998, 0.0562], ["Ga", 0.9989, 0.8328, 0.0572], ["Ga", 0.9997, 0.3338, 0.0583], ["N", 0.0, 0.5, 0.0716], ["N", 0.1667, 0.8333, 0.0716], ["N", 0.0, 0.0, 0.0716], ["N", 0.1667, 0.3333, 0.0716], ["N", 0.3333, 0.6667, 0.0716], ["N", 0.3333, 0.1667, 0.0716], ["N", 0.5, 0.5, 0.0716], ["N", 0.6667, 0.8333, 0.0716], ["N", 0.5, 0.0, 0.0716], ["N", 0.6667, 0.3333, 0.0716], ["N", 0.8333, 0.6667, 0.0716], ["N", 0.8333, 0.1667, 0.0716], ["Ga", 0.0, 0.5, 0.1148], ["Ga", 0.1667, 0.8333, 0.1148], ["Ga", 0.0, 0.0, 0.1148], ["Ga", 0.1667, 0.3333, 0.1148], ["Ga", 0.3333, 0.6667, 0.1148], ["Ga", 0.3333, 0.1667, 0.1148], ["Ga", 0.5, 0.5, 0.1148], ["Ga", 0.6667, 0.8333, 0.1148], ["Ga", 0.5, 0.0, 0.1148], ["Ga", 0.6667, 0.3333, 0.1148], ["Ga", 0.8333, 0.6667, 0.1148], ["Ga", 0.8333, 0.1667, 0.1148], ["N", 0.1667, 0.6667, 0.129], ["N", 0.3333, 1.0, 0.129], ["N", 0.1667, 0.1667, 0.129], ["N", 0.3333, 0.5, 0.129], ["N", 0.5, 0.8333, 0.129], ["N", 0.5, 0.3333, 0.129], ["N", 0.6667, 0.6667, 0.129], ["N", 0.8333, 1.0, 0.129], ["N", 0.6667, 0.1667, 0.129], ["N", 0.8333, 0.5, 0.129], ["N", 0.0, 0.8333, 0.129], ["N", 1.0, 0.3333, 0.129], ["Ga", 0.1667, 0.6667, 0.1722], ["Ga", 0.3333, 1.0, 0.1722], ["Ga", 0.1667, 0.1667, 0.1722], ["Ga", 0.3333, 0.5, 0.1722], ["Ga", 0.5, 0.8333, 0.1722], ["Ga", 0.5, 0.3333, 0.1722], ["Ga", 0.6667, 0.6667, 0.1722], ["Ga", 0.8333, 1.0, 0.1722], ["Ga", 0.6667, 0.1667, 0.1722], ["Ga", 0.8333, 0.5, 0.1722], ["Ga", 0.0, 0.8333, 0.1722], ["Ga", 1.0, 0.3333, 0.1722], ["N", 0.0, 0.5, 0.1864], ["N", 0.1667, 0.8333, 0.1864], ["N", 0.0, 0.0, 0.1864], ["N", 0.1667, 0.3333, 0.1864], ["N", 0.3333, 0.6667, 0.1864], ["N", 0.3333, 0.1667, 0.1864], ["N", 0.5, 0.5, 0.1864], ["N", 0.6667, 0.8333, 0.1864], ["N", 0.5, 0.0, 0.1864], ["N", 0.6667, 0.3333, 0.1864], ["N", 0.8333, 0.6667, 0.1864], ["N", 0.8333, 0.1667, 0.1864], ["Ga", 0.0, 0.5, 0.2296], ["Ga", 0.1667, 0.8333, 0.2296], ["Ga", 0.0, 0.0, 0.2296], ["Ga", 0.1667, 0.3333, 0.2296], ["Ga", 0.3333, 0.6667, 0.2296], ["Ga", 0.3333, 0.1667, 0.2296], ["Ga", 0.5, 0.5, 0.2296], ["Ga", 0.6667, 0.8333, 0.2296], ["Ga", 0.5, 0.0, 0.2296], ["Ga", 0.6667, 0.3333, 0.2296], ["Ga", 0.8333, 0.6667, 0.2296], ["Ga", 0.8333, 0.1667, 0.2296], ["N", 0.1667, 0.6667, 0.2438], ["N", 0.3333, 1.0, 0.2438], ["N", 0.1667, 0.1667, 0.2438], ["N", 0.3333, 0.5, 0.2438], ["N", 0.5, 0.8333, 0.2438], ["N", 0.5, 0.3333, 0.2438], ["N", 0.6667, 0.6667, 0.2438], ["N", 0.8333, 1.0, 0.2438], ["N", 0.6667, 0.1667, 0.2438], ["N", 0.8333, 0.5, 0.2438], ["N", 0.0, 0.8333, 0.2438], ["N", 1.0, 0.3333, 0.2438], ["H", 0.3333, 1.0, 0.2663], ["H", 0.1667, 0.1667, 0.2663], ["H", 0.3333, 0.5, 0.2663], ["H", 0.5, 0.8333, 0.2663], ["H", 0.6667, 0.6667, 0.2663], ["H", 0.6667, 0.1667, 0.2663], ["H", 0.8333, 0.5, 0.2663], ["H", 0.0, 0.8333, 0.2663], ["H", 1.0, 0.3333, 0.2663], ["O", 0.8116, 0.144, 0.6602], ["O", 0.2037, 0.07, 0.7597], ["O", 0.7495, 0.6371, 0.7149], ["Ti", 0.2787, 0.83, 0.6858], ["O", 0.8709, 0.2949, 0.9128], ["O", 0.3994, 0.6407, 0.9103], ["Ti", 0.3682, 0.3782, 0.6857], ["Ti", 0.4677, 0.3236, 0.9359], ["O", 0.3464, 0.7215, 0.6634], ["Ti", 0.48, 0.147, 0.684], ["O", 0.561, 0.0759, 0.7603], ["O", 0.0008, 0.9865, 0.9591], ["Ti", 0.3321, 0.003, 0.9357], ["Ti", 0.504, 0.7383, 0.6878], ["O", 0.3414, 0.1659, 0.9598], ["O", 0.7122, 0.9081, 0.703], ["O", 0.3777, 0.0203, 0.805], ["Ti", 0.479, 0.815, 0.9356], ["O", 0.4831, 0.8059, 0.7888], ["Ti", 0.7896, 0.6421, 0.8103], ["O", 0.2319, 0.3489, 0.6608], ["O", 0.4206, 0.4441, 0.7555], ["O", 0.455, 0.856, 0.7119], ["Hf", 0.086, 0.8621, 0.8691], ["O", 0.1162, 0.0133, 0.8382], ["Ti", 0.9165, 0.9686, 0.8249], ["O", 0.5724, 0.6067, 0.802], ["O", 0.3467, 0.6556, 0.9615], ["O", 0.9701, 0.0072, 0.6614], ["O", 0.4556, 0.256, 0.8471], ["O", 0.2127, 0.7217, 0.8071], ["Ti", 0.0028, 0.3393, 0.9416], ["O", 0.9753, 0.0443, 0.7237], ["Ti", 0.6835, 0.2517, 0.7723], ["O", 0.1666, 0.4217, 0.913], ["O", 0.9024, 0.5664, 0.8145], ["O", 0.2701, 0.5921, 0.7593], ["O", 0.9993, 0.838, 0.7284], ["O", 0.839, 0.4677, 0.7057], ["O", 0.0066, 0.5995, 0.7573], ["O", 0.5368, 0.4799, 0.6597], ["O", 0.6869, 0.2439, 0.8126], ["O", 0.325, 0.253, 0.8015], ["O", 0.6461, 0.3229, 0.955], ["O", 0.9978, 0.1632, 0.8259], ["Ti", 0.7544, 0.6456, 0.9172], ["Ti", 0.9849, 0.5197, 0.8442], ["Ti", 0.964, 0.6501, 0.7236], ["O", 0.3152, 0.0129, 0.7061], ["O", 0.6564, 0.4852, 0.8341], ["O", 0.3498, 0.8766, 0.9112], ["Ti", 0.5963, 0.7908, 0.8704], ["O", 0.3762, 0.2045, 0.6621], ["Hf", 0.4491, 0.4425, 0.8294], ["O", 0.4549, 0.9595, 0.9598], ["O", 0.8933, 0.185, 0.9626], ["O", 0.8191, 0.4124, 0.8664], ["O", 0.1033, 0.266, 0.7675], ["O", 0.3037, 0.971, 0.8608], ["O", 0.672, 0.725, 0.8999], ["O", 0.5962, 0.7028, 0.7473], ["Ti", 0.158, 0.0312, 0.723], ["Ti", 0.3276, 0.4947, 0.94], ["O", 0.1306, 0.7015, 0.7066], ["O", 0.6435, 0.1548, 0.7062], ["Ti", 0.3089, 0.1072, 0.8267], ["O", 0.3738, 0.3777, 0.9125], ["O", 0.9279, 0.2366, 0.708], ["O", 0.4198, 0.5573, 0.6988], ["O", 0.7664, 0.016, 0.7525], ["Hf", 0.701, 0.2957, 0.9097], ["O", 0.2545, 0.2339, 0.7175], ["Ti", 0.2656, 0.2675, 0.7614], ["O", 0.5408, 0.3842, 0.7101], ["Ti", 0.9321, 0.1859, 0.7472], ["O", 0.9631, 0.4331, 0.6589], ["O", 0.9999, 0.4807, 0.9601], ["O", 0.26, 0.3412, 0.8552], ["O", 0.6045, 0.7625, 0.6558], ["O", 0.9294, 0.7608, 0.9024], ["O", 0.84, 0.6955, 0.9558], ["Ti", 0.1328, 0.3491, 0.8245], ["O", 0.6126, 0.1634, 0.873], ["O", 0.1803, 0.3623, 0.9632], ["O", 0.7901, 0.6625, 0.7692], ["O", 0.6711, 0.3204, 0.6624], ["O", 0.6215, 0.8376, 0.9581], ["Ti", 0.2791, 0.484, 0.8796], ["O", 0.9002, 0.7849, 0.8374], ["Ti", 0.6091, 0.5099, 0.7437], ["Ti", 0.8779, 0.0538, 0.6867], ["O", 0.165, 0.9651, 0.9112], ["O", 0.5817, 0.9107, 0.8991], ["O", 0.1783, 0.8486, 0.6582], ["O", 0.467, 0.8602, 0.8492], ["O", 0.4804, 0.4753, 0.9606], ["Ti", 0.6994, 0.5069, 0.6823], ["O", 0.8551, 0.289, 0.7602], ["O", 0.3029, 0.4754, 0.8058], ["O", 0.4628, 0.5982, 0.8582], ["O", 0.8825, 0.919, 0.7875], ["O", 0.0755, 0.6835, 0.8629], ["Ti", 0.4507, 0.6311, 0.7752], ["O", 0.0335, 0.4329, 0.8085], ["O", 0.472, 0.0167, 0.6601], ["O", 0.4713, 0.16, 0.9155], ["O", 0.8249, 0.6334, 0.6582], ["O", 0.1346, 0.4736, 0.8569], ["O", 0.7433, 0.8951, 0.8475], ["Hf", 0.8144, 0.8417, 0.7448], ["Ti", 0.0244, 0.8635, 0.94], ["Ti", 0.8367, 0.3189, 0.6838], ["O", 0.6362, 0.3837, 0.7649], ["Ti", 0.6514, 0.3144, 0.8439], ["O", 0.1662, 0.8573, 0.9608], ["Ti", 0.6106, 0.0044, 0.7291], ["Ti", 0.4615, 0.9774, 0.8785], ["O", 0.6579, 0.4563, 0.9086], ["Ti", 0.3891, 0.8603, 0.8118], ["Ti", 0.129, 0.5775, 0.7802]]}, "definitions": "The barrier for holes is the channel's valence edge less the insulator's, and that for electrons is the insulator's conduction edge less the channel's. By our own rule, the glass's valence edge passes over one filled level for every 20 anions, which in oxides usually puts it 0.2 to 0.7 eV under the highest, and with nitrogen can put it further. Its conduction edge passes over up to as many empty levels that are spread over fewer than ten atoms.", "run_times": ["r²SCAN and HSE06 on the channel's crystal (4 atoms): 11 s on 16 vCPUs (Intel Xeon).", "melt, quench and vibrations of the glass with PET-MAD, 6 runs (102 atoms): 2,514 to 2,715 s each on 4 vCPUs (AMD EPYC).", "r²SCAN relaxation of the glass in the DFT code, 6 runs (102 atoms): 183 to 696 s each on 16 vCPUs (AMD EPYC, Intel Xeon).", "levels of the glass in the DFT code, once with HSE06 and twice with dielectric-dependent PBE0, 6 runs (102 atoms): 294 to 531 s each on 16 vCPUs (AMD EPYC, Intel Xeon).", "melt and quench of the insulator on the channel with PET-MAD, 10 runs (288 atoms): 670 to 1,831 s each on 16 vCPUs (AMD EPYC, Intel Xeon).", "r²SCAN relaxation of the stack in the DFT code, 10 runs (378 atoms): 423 to 1,673 s each on 16 vCPUs (Intel Xeon)."]}